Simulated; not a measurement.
{"formula": "Cu2MgSnSe4", "space_group": "I-42m", "property": "Seebeck coefficient against doping and temperature", "of": {"carriers": "holes"}, "method": {"name": "Boltzmann equation at a constant relaxation time, on r²SCAN's bands with spin–orbit coupling", "program": "The DFT code and BoltzTraP2 26.3.1", "known_error": "In our tests on 18 doped crystals with gaps under 1 eV in r²SCAN, it missed 76 measured coefficients by 24 μV/K in the median, and nine in ten by under 100."}, "notes": ["BoltzTraP2 interpolated the bands from 142 k-points that symmetry leaves distinct, and misses further points near the edges by about 4 meV.", "The undoped values hang on the gap, and the coefficient above all on the assumption that electrons and holes have the same relaxation time. At 300 K they hold only for a perfect crystal, since a real one's defects can outnumber so few carriers.", "Each mass is that of one parabolic band with as many holes and the same conductivity or Seebeck coefficient. Those are of the holes alone, and count the undoped crystal's own among them.", "The values without an axis are for grains of all orientations side by side.", "While one sign of carrier conducts, the coefficient depends on how the relaxation time changes with energy, and not on its length. The second set of values has scattering in proportion to the density of states, which in doped crystals missed measurements by more, nearly always falling short, and sometimes had the wrong sign.", "Doping only moves the Fermi level in the static crystal's bands, which is crude at 10²¹ per cm³. Phonon drag and polarons are left out, and whether the crystal can be so doped or so heated isn't calculated.", "The remaining notes are on the crystal's structure and ground state.", "r²SCAN puts Cu's and Ag's filled d levels too high, so such a compound's gap is typically 0.6 to 1.1 eV too narrow, and can close."], "caution": "Some of these results are doubtful; see the notes after them.", "values": {"net_doping_per_cm3": [1e+18, 1e+19, 1e+20, 1e+21], "seebeck_coefficient_microvolt_per_K": {"300 K": [453, 354, 184, 73], "600 K": [-94, 248, 286, 130], "900 K": [-75, 4, 303, 171]}, "seebeck_coefficient_with_scattering_by_density_of_states_microvolt_per_K": {"300 K": [-365, 180, 103, 38], "600 K": [-143, -222, -14, 64], "900 K": [-89, -112, -183, 52]}, "seebeck_coefficient_by_axis_microvolt_per_K": {"a": {"300 K": [461, 353, 183, 74], "600 K": [-80, 266, 288, 134], "900 K": [-66, 21, 312, 177]}, "c": {"300 K": [433, 358, 187, 68], "600 K": [-119, 205, 281, 118], "900 K": [-93, -31, 279, 154]}}, "conductivity_over_relaxation_time_1e18_per_ohm_m_s": {"300 K": [0.034, 0.31, 3.0, 28], "600 K": [0.46, 0.42, 2.8, 26], "900 K": [1.5, 1.3, 2.8, 24]}, "conductivity_over_relaxation_time_by_axis_1e18_per_ohm_m_s": {"a": {"300 K": [0.037, 0.33, 3.2, 30], "600 K": [0.45, 0.44, 3.0, 29], "900 K": [1.5, 1.3, 3.0, 27]}, "c": {"300 K": [0.029, 0.26, 2.5, 24], "600 K": [0.47, 0.38, 2.4, 22], "900 K": [1.6, 1.3, 2.3, 19]}}, "undoped_seebeck_coefficient_microvolt_per_K": {"300 K": -259, "600 K": -122, "900 K": -82}, "undoped_seebeck_coefficient_with_scattering_by_density_of_states_microvolt_per_K": {"300 K": -278, "600 K": -128, "900 K": -86}, "undoped_seebeck_coefficient_by_axis_microvolt_per_K": {"a": {"300 K": -249, "600 K": -112, "900 K": -74}, "c": {"300 K": -278, "600 K": -140, "900 K": -98}}, "undoped_conductivity_over_relaxation_time_1e18_per_ohm_m_s": {"300 K": 0.033, "600 K": 0.52, "900 K": 1.6}, "undoped_conductivity_over_relaxation_time_by_axis_1e18_per_ohm_m_s": {"a": {"300 K": 0.032, "600 K": 0.51, "900 K": 1.6}, "c": {"300 K": 0.035, "600 K": 0.54, "900 K": 1.6}}, "undoped_carriers_of_each_sign_per_cm3": {"300 K": 9e+16, "600 K": 2.1e+18, "900 K": 9.4e+18}, "fermi_level_below_the_valence_band_top_eV": {"300 K": [-0.09, -0.03, 0.05, 0.19], "600 K": [-0.2, -0.13, 0.0, 0.17], "900 K": [-0.27, -0.23, -0.08, 0.13]}, "conductivity_mass_in_electron_masses": {"300 K": [0.91, 0.91, 0.95, 1.0], "600 K": [0.99, 0.99, 1.0, 1.1], "900 K": [1.1, 1.1, 1.1, 1.2]}, "seebeck_mass_in_electron_masses": {"300 K": [1.6, 1.6, 1.8, 2.5], "600 K": [2.1, 2.1, 2.2, 2.5], "900 K": [2.3, 2.3, 2.4, 2.5]}, "highest_power_factor_over_relaxation_time_1e10_W_per_m_K2_s": {"300 K": 15, "600 K": 44, "900 K": 70}, "doping_at_that_power_factor_per_cm3": {"300 K": 7e+20, "600 K": 1e+21, "900 K": 1e+21}, "seebeck_coefficient_at_that_power_factor_microvolt_per_K": {"300 K": 85, "600 K": 130, "900 K": 171}, "with_a_coefficient_of_at_least_100_microvolt_per_K": {"highest_power_factor_over_relaxation_time_1e10_W_per_m_K2_s": {"300 K": 15}, "doping_at_that_power_factor_per_cm3": {"300 K": 5e+20}, "seebeck_coefficient_at_that_power_factor_microvolt_per_K": {"300 K": 101}}, "gap_of_these_bands_eV": 0.19}, "structure": {"cell": {"a": 5.799, "c": 11.425}, "sites": [["Cu", "4d", 0, 0.5, 0.25], ["Mg", "2a", 0, 0, 0], ["Sn", "2b", 0, 0, 0.5], ["Se", "8i", 0.2505, 0.2505, 0.1373]], "relaxed_in": "r²SCAN", "starting_structure": "a calculated one from the Open Quantum Materials Database"}, "ground_state": {"method": "r²SCAN", "program": "dft", "energy_above_hull_meV_per_atom": 20, "magnetic_order": "none"}, "notes_on_the_results": {"notes": ["The undoped crystal's own electrons and holes change the coefficient by 10 μV/K or more up to 10¹⁸ per cm³ at 300 K, up to 10¹⁹ at 600 K and up to 10²⁰ at 900 K, and the second set's often at heavier doping and lower temperature too. Those values, of which some even have their sign reversed, hang on the gap, and on giving electrons and holes the same relaxation time. r²SCAN usually makes a gap too narrow. HSE06 gives these bands a gap of 0.91 eV.", "The bands have a gap of 0.19 eV, against a gap of 0.22 eV without spin–orbit coupling.", "Within 0.3 eV of their top, the valence bands have maxima at Γ (one valley), at Γ (one valley, 0.02 eV lower) and at Γ (one valley, 0.14 eV lower).", "The highest power factor is sought among the dopings of 10¹⁷ to 10²¹ per cm³ that give the coefficient the carriers' own sign, and leave the Fermi level within 0.5 eV of the gap. At 600 and 900 K it is still rising at one of those limits. At 300 K its coefficient is under 100 μV/K in size, so the carriers' own conduction of heat would leave a poor thermoelectric."]}, "run_times": {"this_property": ["r²SCAN+SOC single point with band energies, 4 runs (8 atoms, 5×5×5 k-mesh): from 13 s (bands at 12 k-points) to 44 s (bands at 59 k-points) on 16 vCPUs (Intel Xeon), summing to 2.0 min.", "BoltzTraP2, band interpolation and Boltzmann transport (8 atoms, 12 bands, 142 irreducible k-points): 10 s on 4 vCPUs (AMD EPYC).", "BoltzTraP2, band interpolation and search for valleys (8 atoms, 12 bands, 142 irreducible k-points): 10 s on 4 vCPUs (AMD EPYC).", "Together these used 33 vCPU-minutes."]}}